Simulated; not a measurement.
{"formula": "ZnMnTe2", "space_group": "P-4m2", "property": "electronic permittivity and Born charges", "method": {"name": "HSE06 perturbation theory, with the ions held, on the structure from r²SCAN+rVV10, in its magnetic order", "program": "dft", "known_error": "In our tests of HSE06 on 15 magnetic insulators, beside four in which it gave no value or didn't finish, the electronic permittivity was typically 6% from the measured one, and no crystal's mean error was much over 10%, except in two compounds of Eu, whose values were 20 and 51% too high."}, "notes": ["The indices and the reflectance, at normal incidence, hold well below the gap and above the vibrations, and the polarisability is by Clausius and Mossotti's relation. A single permittivity is a mean over directions, and the single index and the reflectance follow from the mean electronic permittivity. The principal indices are listed lowest first, and the birefringence is their spread.", "Tensors have x along a and y in the plane of a and b, and a Born tensor is that of the atom at its site's listed position, with a row for each direction of the field.", "The structure's stability wasn't tested in HSE06.", "The values leave out spin–orbit coupling.", "The remaining notes are on the crystal's structure and ground state.", "Without a U, the gap in r²SCAN+rVV10 of a compound with moments on an open d shell can be several times too narrow.", "With spin–orbit coupling a gap in r²SCAN+rVV10 is usually too narrow, so it needn't be nearer the real one than the gap without.", "r²SCAN+rVV10 can choose the wrong magnetic order, or give one to a crystal that really has none."], "caution": "Some of these results are doubtful; see the notes after them.", "values": {"electronic_permittivity": 6.71, "refractive_index": 2.59, "principal_refractive_indices": [2.582, 2.582, 2.605], "birefringence": 0.023, "reflectance_below_the_gap": 0.196, "electronic_polarisability_Å3_per_formula_unit": 18.4, "electronic_permittivity_tensor": [[6.67, 0, 0], [0, 6.67, 0], [0, 0, 6.79]], "born_charges_e": [{"site": "Zn", "mean": 2.08, "tensor": [[2.09, 0, 0], [0, 2.09, 0], [0, 0, 2.04]]}, {"site": "Mn", "mean": 1.75, "tensor": [[1.68, 0, 0], [0, 1.68, 0], [0, 0, 1.9]]}, {"site": "Te", "mean": -1.91, "tensor": [[-1.83, 0, 0], [0, -1.94, 0], [0, 0, -1.97]]}]}, "structure": {"cell": {"a": 4.34, "c": 6.246}, "sites": [["Zn", "1a", 0, 0, 0], ["Mn", "1c", 0.5, 0.5, 0.5], ["Te", "2g", 0, 0.5, 0.2419]], "relaxed_in": "r²SCAN+rVV10", "starting_structure": "a calculated one from the Materials Project"}, "ground_state": {"method": "r²SCAN+rVV10", "program": "dft", "energy_above_hull_meV_per_atom": 21, "magnetic_order": "antiferromagnetic"}, "notes_on_the_results": {"notes": ["Those differ slightly, which adds to the error of any difference between the runs, and can by itself fail a check.", "The field's first k-mesh was too coarse, so HSE06's response is from a finer one."]}, "run_times": {"this_property": ["HSE06 single point (8 atoms, 16 k-points, spin-polarised): 13 s on 16 vCPUs (Intel Xeon).", "HSE06 DFPT permittivity and Born charges with their ground state (8 atoms, 16 k-points, spin-polarised): 7.3 min on 16 vCPUs (Intel Xeon).", "PBEsol+U single point (8 atoms, 36 k-points, spin-polarised): 13 s on 4 vCPUs (AMD EPYC 7R13).", "PBEsol+U single point (8 atoms, 144 k-points, spin-polarised): 16 s on 4 vCPUs (Intel Xeon).", "PBEsol+U single point with band energies, 2 runs (8 atoms, 144 k-points, spin-polarised): 22 s (bands at 13 k-points) and 41 s (bands at 49 k-points) on 4 vCPUs (Intel Xeon).", "PBEsol+U DFPT permittivity and Born charges with their ground state (8 atoms, 16 k-points, spin-polarised): 97 s on 4 vCPUs (Intel Xeon).", "PBEsol+U DFPT permittivity and Born charges with their ground state (8 atoms, 75 k-points, further k-points of its own for the field's response, spin-polarised): 56 s on 16 vCPUs (Intel Xeon).", "HSE06 DFPT permittivity and Born charges with their ground state (8 atoms, 75 k-points, further k-points of its own for the field's response, spin-polarised): 2.6 min on 32 vCPUs (AMD EPYC).", "Together these used 3.9 vCPU-hours."]}}